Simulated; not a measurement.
{"material": "amorphous Al₈₂Ta₁₈ oxide", "family": "amorphous high-κ oxides", "design": {"base": "Al", "second": "Ta", "second_percent": 18, "third": null, "third_percent": 0, "fourth": null, "fourth_percent": 0, "nitrogen": 0}, "nominal_atomic_percent": {"Al": 30.6, "O": 62.69, "Ta": 6.72}, "method": "One cell of this glass, which learned potentials quenched from the melt and DFT then relaxed. One cell's values scatter about the glass's. Springs kept the hot anions from pairing. So fast a quench leaves more disorder than a real glass has, and the composition may really crystallise or unmix. VASP then calculated the cells in r²SCAN+rVV10 at one k-point, without spin. A cell counts as relaxed if no force is over 0.15 eV/Å. A learned potential proposes how the ions follow a strain or a field, and directions in which it slides are pinned. That can leave one cell's modulus a fifth too high. The moduli are Voigt's averages, an upper bound. Neighbours are counted within 1.32 times the cation's usual distance to its three nearest anions, and their means are over the cations. The mean bond length averages each kind of bond's median. The formation energy is from the elements' crystals and molecules, whose runs had their own cutoff and k-meshes, with no correction. The electrons' responses are plain r²SCAN's. The spectrum is of independent electrons on a finer mesh, with the empty bands raised by HSE06's shift. Tauc's line is fitted where α is 30,000 to 200,000 per cm, and no gap is given where it ends well below the cells' lowest transitions. The index is at 633 nm, from ε∞ in a finite field, with that spectrum's dispersion.", "check_against_measurements": {"summary": "Against measurements on dense films and bulk glasses of oxides and oxynitrides, this method's mean error, and its root-mean-square error in a change, were: density 1% low and 5% (45 cases); Young's modulus 18% low and 21% (29 cases); index 1% high and 3% (34 cases); dielectric constant κ 3% low and 37% (76 cases); Tauc gap 13% low and 23% (31 cases, and 1 with no value). Over amorphous materials of all sorts, they were 1% high and 2% for 50 bond lengths, and 1% high and 13% for 53 coordination numbers. No formation energy or thermal conductivity was compared.", "properties": {"density": {"bar": "met", "least_change_taken_as_resolved": "12%"}, "Young's modulus": {"bar": "missed, with an error in a change of 21% (23% among films), against a bar of 11% and 64% for predicting no change", "least_change_taken_as_resolved": "26%"}, "refractive index": {"bar": "missed, with an error in a change of 4.1% among films, against a bar of 3.5% and 19% for predicting no change", "least_change_taken_as_resolved": "7%"}, "dielectric constant κ": {"bar": "missed, with an error in a change of 37% (45% among films), against a bar of 15% and 90% for predicting no change", "least_change_taken_as_resolved": "57%"}, "Tauc gap": {"bar": "missed, with an error in a change of 23%, against a bar of 9% and 39% for predicting no change", "least_change_taken_as_resolved": "26%"}, "mean bond length": {"bar": "missed, with an error in a change of 2.7% among films, against a bar of 2% and 22% for predicting no change", "least_change_taken_as_resolved": "4%"}, "mean coordination number": {"bar": "missed, with an error in a change of 13% (15% among films), against a bar of 10% and 69% for predicting no change", "least_change_taken_as_resolved": "17%"}}}, "atoms_in_the_cell": {"Al": 31, "O": 64, "Ta": 7}, "density_g_per_cm3": 4.468, "youngs_modulus_gpa": 142.53, "mean_coordination": 4.658, "mean_bond_length_angstrom": 1.841, "formation_energy_ev_per_atom": -3.16, "static_dielectric_constant": 9.672, "refractive_index": 1.776, "tauc_gap_ev": 5.322, "bulk_modulus_gpa": 118.105, "shear_modulus_gpa": 54.867, "electronic_dielectric_constant": 3.086, "hse06_gap_between_levels_at_gamma_ev": 5.005, "failures": [], "structure_from_the_learned_potential": {"cubic_cell_side_angstrom": 10.519, "positions_angstrom": {"Al": [[5.924, 9.177, 2.277], [3.34, 3.365, 9.071], [10.086, 0.767, 3.195], [2.312, 7.074, 5.047], [5.936, 3.918, 3.147], [9.876, 5.754, 8.865], [8.543, 8.798, 7.052], [7.621, 7.195, 9.49], [0.471, 7.639, 0.038], [6.245, 10.08, 5.452], [6.034, 9.665, 8.426], [1.287, 3.173, 4.294], [5.893, 5.27, 0.333], [1.613, 4.514, 6.818], [0.849, 10.468, 8.065], [2.144, 5.432, 10.333], [1.759, 10.484, 4.791], [2.15, 0.897, 2.072], [1.065, 8.803, 2.91], [3.759, 6.348, 7.775], [0.066, 2.881, 8.715], [3.439, 9.594, 6.721], [4.458, 1.149, 0.778], [6.798, 4.951, 7.666], [6.98, 0.985, 2.733], [10.388, 0.123, 10.486], [3.297, 3.885, 1.678], [7.668, 6.417, 2.395], [8.751, 3.893, 0.622], [8.775, 9.25, 1.518], [3.28, 7.259, 1.902]], "O": [[5.188, 9.586, 6.848], [3.448, 8.039, 8.159], [9.852, 4.147, 9.723], [7.622, 5.204, 1.088], [4.658, 2.23, 9.924], [0.796, 0.656, 6.298], [1.671, 3.433, 8.215], [0.422, 0.773, 1.528], [9.314, 1.6, 4.569], [9.77, 9.892, 7.61], [6.203, 10.194, 3.708], [5.886, 0.311, 1.411], [0.144, 9.774, 4.061], [8.542, 0.18, 2.519], [2.955, 0.206, 0.498], [7.785, 2.605, 10.429], [3.522, 2.079, 2.046], [9.319, 7.179, 10.013], [0.728, 6.049, 1.143], [8.819, 9.96, 10.491], [1.025, 6.375, 9.271], [2.411, 9.961, 3.043], [2.506, 6.005, 6.579], [4.076, 6.767, 4.755], [2.426, 7.957, 0.462], [2.024, 7.336, 3.147], [7.549, 5.357, 5.815], [10.394, 5.079, 7.137], [5.129, 4.159, 1.582], [0.89, 9.328, 9.648], [3.309, 5.686, 1.192], [7.474, 8.172, 2.04], [9.853, 3.934, 1.992], [2.402, 3.637, 0.133], [5.389, 5.974, 7.068], [1.946, 4.201, 2.969], [6.148, 6.924, 10.353], [9.266, 7.435, 6.28], [4.895, 9.579, 9.747], [7.052, 3.231, 7.48], [4.263, 2.904, 7.542], [0.674, 6.344, 4.749], [3.456, 5.21, 9.05], [6.523, 8.09, 5.207], [3.29, 0.641, 5.559], [1.269, 1.548, 3.692], [4.713, 8.058, 2.2], [9.499, 2.408, 7.39], [2.622, 10.386, 8.115], [7.906, 10.159, 6.081], [5.809, 1.333, 5.659], [9.1, 6.209, 3.414], [2.299, 8.809, 5.611], [4.861, 3.709, 4.543], [2.316, 3.348, 5.653], [6.0, 4.449, 9.317], [6.714, 0.711, 8.548], [7.041, 2.652, 2.94], [6.408, 5.682, 3.419], [10.338, 4.108, 4.596], [8.108, 5.851, 8.405], [7.318, 8.468, 8.284], [0.408, 1.258, 9.263], [10.427, 8.523, 1.606]], "Ta": [[3.067, 9.236, 9.704], [9.461, 5.745, 5.54], [5.831, 6.439, 5.159], [9.403, 0.967, 6.276], [0.292, 5.317, 2.803], [4.288, 2.344, 5.775], [6.495, 2.468, 9.077]]}}, "structure_relaxed_by_dft": {"cubic_cell_side_angstrom": 10.514, "positions_angstrom": {"Al": [[5.921, 9.174, 2.27], [3.343, 3.366, 9.077], [10.084, 0.771, 3.199], [2.3, 7.064, 5.052], [5.932, 3.92, 3.149], [9.869, 5.758, 8.857], [8.538, 8.789, 7.027], [7.617, 7.195, 9.473], [0.466, 7.641, 0.032], [6.232, 10.076, 5.444], [6.036, 9.664, 8.419], [1.278, 3.165, 4.298], [5.916, 5.253, 0.326], [1.6, 4.514, 6.811], [0.848, 10.465, 8.056], [2.135, 5.431, 10.333], [1.754, 10.482, 4.801], [2.156, 0.896, 2.078], [1.056, 8.796, 2.919], [3.757, 6.34, 7.777], [0.078, 2.885, 8.719], [3.435, 9.578, 6.729], [4.467, 1.148, 0.775], [6.798, 4.945, 7.636], [6.983, 0.986, 2.734], [10.381, 0.137, 10.481], [3.298, 3.888, 1.684], [7.671, 6.415, 2.389], [8.772, 3.884, 0.636], [8.77, 9.247, 1.519], [3.275, 7.253, 1.909]], "O": [[5.182, 9.595, 6.847], [3.457, 8.039, 8.141], [9.858, 4.153, 9.724], [7.639, 5.197, 1.086], [4.658, 2.232, 9.917], [0.793, 0.662, 6.299], [1.676, 3.44, 8.211], [0.428, 0.782, 1.528], [9.324, 1.611, 4.57], [9.772, 9.877, 7.586], [6.202, 10.189, 3.703], [5.892, 0.314, 1.409], [0.142, 9.774, 4.07], [8.544, 0.182, 2.524], [2.968, 0.198, 0.511], [7.788, 2.608, 10.436], [3.528, 2.079, 2.047], [9.313, 7.181, 9.998], [0.711, 6.04, 1.127], [8.816, 9.967, 10.49], [1.025, 6.377, 9.26], [2.404, 9.952, 3.05], [2.499, 6.001, 6.584], [4.047, 6.737, 4.736], [2.411, 7.944, 0.464], [2.008, 7.328, 3.146], [7.525, 5.343, 5.808], [10.388, 5.094, 7.135], [5.133, 4.165, 1.576], [0.886, 9.327, 9.652], [3.284, 5.68, 1.211], [7.472, 8.167, 2.047], [9.873, 3.918, 2.005], [2.396, 3.63, 0.138], [5.374, 5.958, 7.053], [1.953, 4.198, 2.985], [6.152, 6.912, 10.348], [9.248, 7.431, 6.239], [4.905, 9.578, 9.747], [7.055, 3.223, 7.446], [4.272, 2.913, 7.546], [0.677, 6.321, 4.749], [3.462, 5.212, 9.061], [6.491, 8.089, 5.209], [3.282, 0.637, 5.573], [1.278, 1.544, 3.693], [4.7, 8.061, 2.214], [9.513, 2.43, 7.392], [2.619, 10.376, 8.12], [7.891, 10.152, 6.071], [5.796, 1.337, 5.646], [9.1, 6.192, 3.413], [2.292, 8.8, 5.616], [4.855, 3.726, 4.543], [2.31, 3.344, 5.658], [6.009, 4.443, 9.296], [6.722, 0.714, 8.526], [7.036, 2.651, 2.955], [6.409, 5.679, 3.405], [10.331, 4.098, 4.613], [8.104, 5.851, 8.387], [7.317, 8.464, 8.268], [0.409, 1.257, 9.255], [10.416, 8.514, 1.613]], "Ta": [[3.07, 9.228, 9.705], [9.439, 5.723, 5.53], [5.808, 6.427, 5.143], [9.383, 0.976, 6.283], [0.313, 5.331, 2.804], [4.278, 2.35, 5.773], [6.504, 2.473, 9.062]]}}, "run_times": ["melt and quench on the learned potential PET-MAD-S 1.6, 4 runs (96 to 102 atoms): 2,570 to 3,603 s each on 4 vCPUs (Intel Xeon).", "r²SCAN+rVV10 relaxation in VASP, 6 runs (96 to 102 atoms): 305 to 566 s each on 16 vCPUs (AMD EPYC).", "r²SCAN response to a field in VASP, 4 runs (96 to 102 atoms): 437 to 1,234 s each on 16 vCPUs (AMD EPYC, Intel Xeon).", "r²SCAN+rVV10 force constants in VASP, 4 runs (96 to 102 atoms): 396 to 588 s each on 16 vCPUs (AMD EPYC, Intel Xeon).", "r²SCAN+rVV10 elastic constants in VASP, 6 runs (96 to 102 atoms): 636 to 931 s each on 16 vCPUs (AMD EPYC).", "HSE06 levels in VASP, 4 runs (96 to 102 atoms): 67 to 127 s each on 16 vCPUs (AMD EPYC, Intel Xeon).", "r²SCAN optical spectrum in VASP, 4 runs (96 to 102 atoms): 301 to 1,013 s each on 16 vCPUs (AMD EPYC, Intel Xeon).", "melt and quench on the learned potential PET-MAD-S 1.6 (with VASP's single points, to correct its pressure), 2 runs (102 atoms): 5,012 to 6,677 s each on 4 vCPUs (AMD EPYC)."]}